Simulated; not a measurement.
{"formula": "YFe4Ni8", "space_group": "I4/mmm", "property": "electric field gradients and quadrupole couplings", "method": {"name": "r²SCAN", "program": "our DFT code", "known_error": "In our tests on 74 crystals, none a known magnet or with a U, 83 quadrupole couplings lay typically 10% from the measured ones, but small ones can be far off, and in four salts with nearly degenerate d orbitals Fe's Mössbauer splittings were mostly 1.6 to 3 times too large."}, "notes": ["The gradients are for atoms at rest. Vzz is the tensor's principal value of largest size. A coupling is the size of eQVzz/h, for the isotope's tabulated quadrupole moment Q (Stone, IAEA, INDC(NDS)-0833, 2021). A site's number counts its element's sites in the structure's order.", "The gradients are those of the magnetic state, whose order, uneven filling of the orbitals or slight distortion can give a site a gradient or an asymmetry that the structure's symmetry forbids. Where it makes a site's atoms differ, the largest is given. An NQR line leaves out the hyperfine field of that order, which would split it.", "The remaining notes are on the crystal's structure and ground state.", "r²SCAN puts the magnetic metals Cr, Fe and Co too low in energy beside many of their compounds, so one that has been made can seem unstable, most of all where that element is among its competing phases.", "r²SCAN can give a metal moments that are too large, or that the real one lacks, and can choose the wrong order."], "caution": "Some of these results are doubtful; see the notes after them.", "values": {"sites": {"Y": {"Vzz_1e21_V_per_m2": 1.42, "asymmetry": 0.0}, "Fe": {"Vzz_1e21_V_per_m2": -6.92, "asymmetry": 0.69}, "Ni1": {"Vzz_1e21_V_per_m2": -4.05, "asymmetry": 0.87, "Vzz_axis": "at right angles to c", "isotope": "61Ni", "quadrupole_coupling_size_MHz": 15.9, "highest_NQR_line_MHz": 8.88}, "Ni2": {"Vzz_1e21_V_per_m2": 2.18, "asymmetry": 0.73, "Vzz_axis": "along c", "isotope": "61Ni", "quadrupole_coupling_size_MHz": 8.53, "highest_NQR_line_MHz": 4.63}}}, "structure": {"cell": {"a": 8.3, "c": 4.682}, "sites": [["Y", "2a", 0, 0, 0], ["Fe", "8f", 0.25, 0.25, 0.25], ["Ni", "8i", 0.3543, 0, 0], ["Ni", "8j", 0.2735, 0.5, 0]], "relaxed_in": "r²SCAN", "starting_structure": "a calculated one from the Alexandria database"}, "ground_state": {"method": "r²SCAN", "program": "our DFT code", "energy_above_hull_meV_per_atom": 79, "magnetic_order": "ferromagnetic"}, "notes_on_the_results": {"notes": ["By Löwdin's projections, Ni1's d orbitals hold 8.80 electrons, and dxy + dx²−y² − (dxz + dyz)/2 − dz² is −0.04, with z along the axis of Vzz; Ni2's d orbitals hold 8.80 electrons, and dxy + dx²−y² − (dxz + dyz)/2 − dz² is +0.02, with z along the axis of Vzz. These counts move charge from anions to cations, so they compare only between sites with like neighbours, and to about 0.03 electron. A positive imbalance makes Vzz more positive, but uneven p orbitals, which aren't counted, often outweigh it.", "The gradient at Ni1 and Ni2 is less sure than the known error says. In our repeats of gradients over 0.3 × 10²¹ V/m² that passed our other checks, our DFT code's and VASP's sizes differed by over a quarter at 17 of 48 sites of Ni and 12 of 44 of Ir, against 4% of all others.", "At Y and Fe, a coarser mesh of k-points may change the gradient by up to a quarter, or by 0.04 × 10²¹ V/m² where it is small.", "Where the asymmetry is near 1, Vzz's sign and axis say little."]}, "run_times": {"this_property": ["Our DFT code, r²SCAN single point with electric field gradients, 2 runs (13 atoms, spin-polarised): 44 s (648 k-points) and 67 s (1,215 k-points) on 16 vCPUs (AMD EPYC).", "Our DFT code, r²SCAN single point (13 atoms, 648 k-points, spin-polarised): 60 s on 16 vCPUs (AMD EPYC).", "Together these used 46 vCPU-minutes."]}}